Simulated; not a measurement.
{"formula": "Pb2SnF8", "space_group": "C2/m", "property": "orbital make-up of the electronic states", "method": {"name": "r²SCAN, with Löwdin's projections of the states", "program": "our DFT code", "known_error": "In our tests on 61 crystals, our DFT code and VASP agreed within 0.05 eV on a centre and 1 point on a share nine times in ten, but another choice of orbitals often changes a share by 10 to 60% of itself, and typically moves a centre by 0.1 eV, or by 0.3 for an early metal's d and 0.7 for a metal's p."}, "notes": ["Our DFT code projects the states on free atoms' orbitals, made orthogonal by Löwdin's method, and our own script averages over energy, so counts and shares are approximate.", "A shell's centre is the mean energy of the middle 80% of its filled states, over all its element's atoms, and its marks are the means around their 10% and 90% points. Its count includes its share of the bonds, so a formally empty shell has one too.", "What a shell has below the lowest energy that is counted, as in the 2s bands of N, O and F, is left out, so its count can be short.", "Energies are from the valence-band top, and states are counted down to −12 eV, or −17 for Pb 6s and Sn 5s. A shell may have gaps between its marks, so its centre is a mean and needn't be a level. Weight in a distant band can pull a mark far out, and the centre too.", "The shares of the highest filled and the lowest empty state are means over any states that are degenerate with them. Those within 0.3 eV can differ, since a flatter band nearby can outweigh that state.", "The rest of the states lies in shells that aren't named, such as most elements' outer s, or in no orbital, as between the atoms.", "These states are calculated without spin–orbit coupling, which would split Pb 6p and Sn 5p.", "The remaining notes are on the crystal's structure and ground state.", "Without spin–orbit coupling, the gap in r²SCAN of a halide of Tl or Pb is typically about 10% too narrow.", "With spin–orbit coupling a gap in r²SCAN is usually too narrow, so it needn't be nearer the real one than the gap without."], "structure": {"cell": {"a": 10.485, "b": 7.709, "c": 4.792, "beta": 108.77}, "sites": [["Pb", "4i", 0.3437, 0, 0.6556], ["Sn", "2a", 0, 0, 0], ["F", "4i", 0.1199, 0, 0.7632], ["F", "4i", 0.4184, 0, 0.1841], ["F", "8j", 0.1187, 0.1814, 0.2495]], "relaxed_in": "r²SCAN", "starting_structure": "a calculated one from the Alexandria database"}, "values": {"filled_shells": {"Pb 6s": {"electrons_per_atom": 1.9, "centre_eV": -4.03, "lower_mark_eV": -6.6, "upper_mark_eV": -0.2}, "Pb 6p": {"electrons_per_atom": 0.6, "centre_eV": -3.18, "lower_mark_eV": -4.7, "upper_mark_eV": -1.2}, "Sn 5s": {"electrons_per_atom": 0.5, "centre_eV": -6.87, "lower_mark_eV": -7.3, "upper_mark_eV": -5.1}, "Sn 5p": {"electrons_per_atom": 0.7, "centre_eV": -4.35, "lower_mark_eV": -5.2, "upper_mark_eV": -2.9}, "F 2p": {"electrons_per_atom": 5.6, "centre_eV": -2.73, "lower_mark_eV": -4.9, "upper_mark_eV": -1.5}}, "shares_within_0.3_eV_of_the_valence_band_top_percent": {"F 2p": 58, "Pb 6s": 36, "Pb 6p": 4, "the rest": 2}, "shares_within_0.3_eV_of_the_conduction_band_bottom_percent": {"Pb 6p": 37, "Sn 5s": 33, "F 2p": 18, "Pb 6s": 2, "the rest": 10}, "shares_of_the_highest_filled_state_percent": {"F 2p": 58, "Pb 6s": 36, "Pb 6p": 4, "the rest": 1}, "shares_of_the_lowest_empty_state_percent": {"Pb 6p": 39, "Sn 5s": 31, "F 2p": 18, "Pb 6s": 1, "the rest": 11}}, "ground_state": {"method": "r²SCAN", "program": "our DFT code", "energy_above_hull_meV_per_atom": 0, "magnetic_order": "none"}, "run_times": {"this_property": ["Our DFT code, r²SCAN single point with density of states (11 atoms, 96 k-points, 972-point k-mesh for the density of states): 32 s on 16 vCPUs (Intel Xeon)."]}}